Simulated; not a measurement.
{"formula": "BaMgTe2O7", "space_group": "Ama2", "property": "spontaneous polarisation and its reversal", "method": {"name": "r²SCAN, with a search for a non-polar structure from which the Berry phase could be followed, at 0 K", "program": "The DFT code, with our own scripts for that search", "known_error": "In our tests on eight crystals a second program repeated the reference's energy within about 4 meV per atom, but those references all had sound paths to their crystals, and lay less than 200 meV per atom above them."}, "notes": ["The reference was relaxed with its symmetry held, and is given with its own axes, origin and order of sites.", "Of two far references that were found, DFT was given only the one that a learned potential, PET-OMat, chose after relaxing each itself. No value here is the potential's.", "The values leave out spin–orbit coupling.", "The remaining notes are on the crystal's structure and ground state.", "The gap in r²SCAN is typically 20 to 30% too narrow, by our tests."], "caution": "Some of these results are doubtful; see the notes after them.", "values": {"spontaneous_polarisation_μC_per_cm2": null, "switching_barrier_upper_bound_meV_per_atom": null, "polar_well_depth_upper_bound_meV_per_atom": null, "ideal_switching_field_upper_bound_MV_per_cm": null, "reference_energy_above_the_crystal_meV_per_atom": 180, "reference_structure": {"space_group": "Cmcm", "cell": {"a": 7.068, "b": 15.128, "c": 5.729}, "sites": [["Ba", "4c", 0, 0.2087, 0.25], ["Mg", "4c", 0, 0.6167, 0.25], ["Te", "8g", 0.2286, 0.9227, 0.25], ["O", "4a", 0, 0, 0], ["O", "4c", 0, 0.4841, 0.25], ["O", "4c", 0, 0.8469, 0.25], ["O", "16h", 0.1935, 0.3535, 0.5024]]}}, "structure": {"cell": {"a": 5.579, "b": 15.279, "c": 7.324}, "sites": [["Ba", "4b", 0.25, 0.2088, 0], ["Mg", "4b", 0.25, 0.1175, 0.4856], ["Te", "4b", 0.25, 0.4221, 0.7383], ["Te", "4b", 0.25, 0.4263, 0.2553], ["O", "4a", 0, 0, 0.125], ["O", "4b", 0.25, 0.364, 0.4975], ["O", "4b", 0.25, 0.4857, 0.9641], ["O", "8c", 0.0057, 0.1439, 0.6879], ["O", "8c", 0.0061, 0.3444, 0.8089]], "relaxed_in": "r²SCAN", "starting_structure": "a measured one from the Crystallography Open Database"}, "ground_state": {"method": "r²SCAN", "program": "dft", "energy_above_hull_meV_per_atom": 0, "magnetic_order": "none"}, "notes_on_the_results": {"notes": ["No polarisation or barrier is given. The reference is a non-polar structure halfway to the reversed crystal, but it has no gap, or one under 0.15 eV, in r²SCAN (whose gaps are usually too narrow). Each atom is taken straight to a nearby place of its kind in the reversed copy, so routes on which a group turns far, and most on which layers slide, aren't tried.", "With no path to it, a reference this high says little of how firmly the crystal is polar, and no depth is given for the polar well.", "The search went on to far references, which take a large shear, or a shift of over 1.2 Å for some atom or 0.56 Å as a root mean square. Their paths' values are printed only for comparison, since a real crystal may well not switch by so long a route.", "A far one, in space group P-1, lies 163 meV per atom above the crystal. Its unrelaxed path's barrier is 553 meV per atom, and it carries 23.2 μC/cm²."]}, "run_times": {"this_property": ["r²SCAN relaxation, 4 runs (22 atoms): from 8 s (30 k-points, 2 steps) to 31 s (36 k-points, 18 steps) on 16 vCPUs (AMD EPYC), summing to 71 s.", "r²SCAN single point, 2 runs (22 atoms): 16 s (336 k-points) and 17 s (120 k-points) on 16 vCPUs (AMD EPYC).", "The learned potential PET-OMat, screening of polarisation-switching paths (22 atoms, 2 paths): 23 s on 4 vCPUs (AMD EPYC).", "r²SCAN single point with band energies, 2 runs (22 atoms, 30 k-points): 17 s (bands at 118 k-points) and 42 s (bands at 54 k-points) on 16 vCPUs.", "r²SCAN single point with Berry-phase polarisation, 10 runs (22 atoms, 80 k-points): 54 to 83 s each on 16 vCPUs (AMD EPYC), summing to 11 min.", "r²SCAN single point with Berry-phase polarisation (22 atoms, 80 k-points): 69 s on 4 vCPUs (AMD EPYC).", "Together these used 3.8 vCPU-hours."]}}